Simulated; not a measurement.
{"material": "amorphous Si₁₁As₈Te₈₁", "family": "selector and phase-change alloys", "design": {"base": "Te", "second": "As", "second_percent": 8, "third": "Si", "third_percent": 11, "fourth": null, "fourth_percent": 0}, "nominal_atomic_percent": {"As": 8.0, "Si": 11.0, "Te": 81.0}, "method": "One cell of this glass, which learned potentials quenched from the melt and DFT then relaxed. One cell's values scatter about the glass's. The melts were cooled under a load, which was chosen to bring six trial glasses near their measured densities. So fast a quench leaves more disorder than a real glass has, and the composition may really crystallise or unmix. VASP then calculated the cells in r²SCAN+rVV10 at one k-point, without spin. A cell counts as relaxed if no force is over 0.15 eV/Å. A learned potential proposes how the ions follow a strain or a field, and directions in which it slides are pinned. That can leave one cell's modulus a fifth too high. The moduli are Voigt's averages, an upper bound. Neighbours are counted within 0.4 Å of the sum of their covalent radii but not across four-membered rings, and their means are over the atoms. The mean bond length averages each kind of bond's median. The formation energy is from the elements' crystals and molecules, whose runs had their own cutoff and k-meshes, with no correction. The electrons' responses are plain r²SCAN's. The spectrum is of independent electrons on a finer mesh, with the empty bands raised by HSE06's shift. Tauc's line is fitted where α is 100,000 to 400,000 per cm. The index is at 1550 nm, from that spectrum alone. The index leaves out the defects' absorption, below the Tauc gap or under 0.25 eV in r²SCAN. A nearly gapless cell's index can be a fifth from the others'.", "check_against_measurements": {"summary": "Against measurements on chalcogenide films and glasses, this method's mean error, and its root-mean-square error in a change, were: density 3% low and 4% (32 cases, and 1 with no value); Young's modulus 14% low and 20% (32 cases); index 7% high and 11% (18 cases); dielectric constant κ 4% high and 24% (8 cases, and 2 with no value); Tauc gap 22% low and 29% (27 cases). Over amorphous materials of all sorts, they were 1% high and 2% for 50 bond lengths, and 1% high and 13% for 53 coordination numbers. Between like materials the Tauc gap did no better than predicting no change. There were too few cases to judge dielectric constant κ. No formation energy or thermal conductivity was compared.", "properties": {"density": {"bar": "met", "least_change_taken_as_resolved": "10%"}, "Young's modulus": {"bar": "missed, with an error in a change of 20%, against a bar of 13% and 44% for predicting no change", "least_change_taken_as_resolved": "22%"}, "refractive index": {"bar": "missed, with an error in a change of 11%, against a bar of 3.5% and 22% for predicting no change", "least_change_taken_as_resolved": "13%"}, "mean bond length": {"bar": "missed, with an error in a change of 2.7% among films, against a bar of 2% and 22% for predicting no change", "least_change_taken_as_resolved": "4%"}, "mean coordination number": {"bar": "missed, with an error in a change of 13% (15% among films), against a bar of 10% and 69% for predicting no change", "least_change_taken_as_resolved": "17%"}}, "failed": {"Tauc gap, between like materials": "an error in a change of 29%, against a bar of 9% and 24% for predicting no change"}}, "atoms_in_the_cell": {"As": 8, "Si": 11, "Te": 81}, "density_g_per_cm3": 5.321, "youngs_modulus_gpa": 18.335, "mean_coordination": 2.4, "mean_bond_length_angstrom": 2.684, "formation_energy_ev_per_atom": 0.084, "refractive_index": 4.263, "tauc_gap_ev": 0.636, "bulk_modulus_gpa": 15.737, "shear_modulus_gpa": 7.02, "hse06_gap_between_levels_at_gamma_ev": 0.316, "failures": ["It gave no response to a field. Its gap in r²SCAN is under 0.25 eV, which is too narrow for a finite field."], "structure_from_the_learned_potential": {"cubic_cell_side_angstrom": 15.035, "positions_angstrom": {"As": [[5.353, 3.489, 1.454], [9.309, 6.086, 2.803], [3.581, 7.561, 10.277], [2.102, 4.545, 14.253], [7.219, 10.811, 3.649], [11.029, 4.468, 14.569], [0.279, 0.996, 8.12], [7.305, 6.986, 7.213]], "Si": [[1.963, 0.333, 12.81], [2.365, 1.774, 9.025], [3.477, 13.47, 10.116], [6.983, 6.519, 9.524], [9.936, 4.057, 3.92], [1.861, 6.761, 13.401], [5.602, 12.534, 3.758], [2.115, 5.253, 1.456], [13.029, 13.16, 4.898], [1.85, 12.677, 4.285], [7.036, 12.724, 0.447]], "Te": [[1.767, 0.916, 0.179], [1.67, 8.167, 4.326], [2.214, 2.477, 11.448], [11.377, 11.281, 5.482], [12.044, 4.672, 7.208], [8.606, 10.204, 9.763], [7.897, 13.777, 7.858], [14.375, 6.265, 7.607], [4.777, 5.709, 5.382], [13.478, 4.108, 13.201], [4.938, 0.896, 0.938], [5.736, 6.964, 2.945], [4.715, 4.391, 14.035], [11.353, 9.229, 14.164], [4.707, 11.354, 9.577], [11.422, 6.457, 1.273], [7.164, 12.53, 11.137], [9.594, 7.81, 8.269], [7.422, 8.646, 0.896], [12.238, 9.595, 9.06], [9.025, 5.109, 10.057], [10.507, 7.165, 12.407], [10.997, 14.586, 10.664], [3.557, 10.485, 13.326], [14.017, 0.963, 14.483], [3.166, 7.658, 1.911], [12.375, 3.677, 4.572], [8.835, 12.307, 2.177], [7.113, 10.965, 13.583], [12.877, 6.147, 11.374], [4.895, 5.249, 10.247], [11.019, 9.524, 3.066], [2.451, 0.065, 3.969], [14.679, 5.395, 1.662], [8.782, 4.112, 6.144], [12.072, 14.973, 6.381], [4.062, 14.028, 12.505], [0.105, 12.352, 6.047], [4.225, 0.179, 8.43], [8.038, 10.8, 6.183], [14.823, 6.087, 4.423], [14.911, 14.06, 12.3], [7.691, 6.67, 14.036], [10.185, 13.467, 14.279], [14.167, 10.147, 2.702], [0.786, 10.586, 13.655], [0.635, 2.947, 6.305], [12.632, 11.768, 1.035], [3.908, 11.822, 5.499], [2.044, 10.338, 8.649], [2.851, 3.969, 7.87], [6.365, 1.74, 10.62], [11.086, 0.768, 13.199], [1.008, 13.233, 9.748], [11.647, 2.428, 1.221], [6.264, 3.438, 5.081], [2.829, 7.769, 7.758], [14.103, 2.352, 10.058], [14.237, 9.936, 11.125], [8.8, 14.631, 5.403], [1.478, 11.554, 2.06], [8.175, 3.3, 12.066], [7.972, 1.493, 8.427], [13.18, 14.147, 2.575], [14.966, 1.194, 3.939], [12.054, 11.183, 12.285], [9.154, 2.045, 2.603], [5.872, 9.151, 6.813], [11.45, 1.96, 9.35], [3.012, 3.463, 2.857], [4.187, 7.751, 13.703], [1.215, 6.636, 10.989], [4.73, 12.274, 1.396], [13.52, 8.758, 6.756], [6.738, 8.567, 10.99], [12.022, 12.678, 8.088], [10.472, 7.464, 4.832], [7.382, 0.057, 14.687], [8.189, 4.381, 0.525], [0.259, 8.038, 14.893], [6.317, 14.934, 4.071]]}}, "structure_relaxed_by_dft": {"cubic_cell_side_angstrom": 15.196, "positions_angstrom": {"As": [[5.547, 3.512, 1.22], [9.512, 6.279, 2.942], [3.636, 7.471, 10.271], [2.151, 4.645, 14.431], [7.147, 10.901, 3.669], [11.003, 4.413, 14.878], [0.116, 0.354, 8.699], [7.296, 6.958, 7.043]], "Si": [[2.154, 0.456, 13.079], [2.205, 1.455, 9.146], [3.43, 13.53, 10.36], [6.982, 6.41, 9.39], [9.987, 4.237, 4.142], [1.955, 6.853, 13.541], [5.579, 12.706, 3.748], [2.288, 5.424, 1.464], [13.174, 13.539, 4.9], [1.862, 13.107, 4.292], [7.074, 12.795, 0.431]], "Te": [[2.304, 1.194, 0.281], [1.554, 8.506, 4.148], [2.273, 2.466, 11.482], [11.482, 11.639, 5.357], [12.059, 5.085, 7.329], [8.731, 9.967, 9.821], [7.704, 13.41, 7.784], [14.344, 6.674, 7.684], [5.006, 5.77, 5.849], [14.071, 4.307, 13.503], [5.114, 0.914, 0.843], [5.85, 7.15, 2.995], [4.755, 4.437, 14.029], [11.727, 8.821, 14.345], [4.658, 11.389, 9.829], [11.664, 6.306, 1.409], [7.086, 12.508, 11.33], [9.784, 7.795, 8.33], [7.407, 8.694, 1.168], [12.323, 9.977, 9.074], [9.084, 5.142, 10.1], [10.682, 6.955, 12.541], [10.788, 14.873, 10.445], [3.777, 10.477, 13.516], [14.382, 1.58, 14.899], [3.301, 7.868, 1.877], [12.429, 3.89, 4.777], [8.842, 12.281, 2.189], [7.157, 11.012, 13.708], [12.915, 5.785, 11.431], [4.865, 5.12, 10.002], [11.381, 9.798, 2.94], [2.675, 0.328, 4.329], [14.997, 5.454, 1.778], [8.855, 4.128, 6.426], [12.164, 0.162, 6.354], [4.134, 14.152, 12.713], [0.107, 12.729, 6.056], [4.088, 15.117, 8.505], [8.087, 10.722, 6.164], [15.157, 6.254, 4.466], [14.969, 14.744, 13.039], [7.748, 6.863, 14.263], [10.307, 13.682, 14.279], [14.426, 10.505, 2.565], [0.942, 10.586, 13.611], [15.036, 2.589, 6.672], [12.776, 12.247, 1.06], [3.824, 11.887, 5.373], [1.964, 10.466, 8.627], [2.3, 3.486, 7.605], [6.371, 1.72, 10.476], [11.396, 0.611, 13.027], [0.887, 13.37, 10.299], [11.48, 2.249, 1.224], [6.24, 3.296, 5.91], [2.81, 7.975, 7.81], [14.228, 2.181, 10.335], [14.453, 9.988, 11.098], [8.735, 14.572, 5.492], [1.463, 12.213, 1.984], [8.139, 3.213, 11.984], [8.086, 0.994, 8.409], [13.261, 14.531, 2.549], [0.318, 1.691, 4.06], [12.275, 10.925, 12.535], [9.215, 2.172, 2.9], [5.845, 9.189, 6.887], [11.611, 2.099, 9.376], [3.466, 3.77, 2.848], [4.342, 7.717, 13.824], [1.304, 6.616, 11.126], [4.71, 12.543, 1.359], [13.521, 9.169, 6.705], [6.759, 8.404, 10.96], [12.11, 12.956, 8.029], [10.874, 7.729, 4.754], [7.745, 15.06, 14.72], [8.429, 4.519, 0.443], [0.433, 8.246, 15.082], [6.349, 15.101, 4.171]]}}, "run_times": ["melt and quench on a learned NEP in LAMMPS, and an anneal on PET-MAD-S 1.6, 6 runs (100 atoms): 785 to 2,412 s each on 4 vCPUs (AMD EPYC).", "r²SCAN+rVV10 relaxation in VASP, 6 runs (100 atoms): 1,087 to 3,372 s each on 16 vCPUs (AMD EPYC).", "a step, with no result, 4 runs: 130 to 13,209 s each on 16 vCPUs (AMD EPYC).", "r²SCAN+rVV10 elastic constants in VASP, 6 runs (100 atoms): 1,066 to 2,605 s each on 16 vCPUs (AMD EPYC, Intel Xeon).", "HSE06 levels in VASP, 4 runs (100 atoms): 177 to 293 s each on 16 vCPUs (AMD EPYC, Intel Xeon).", "r²SCAN optical spectrum in VASP, 4 runs (100 atoms): 564 to 883 s each on 16 vCPUs (AMD EPYC, Intel Xeon)."]}